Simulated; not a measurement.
{"material": "amorphous SiO₂/largely crystalline HfO₂ with an oxide layer of 75% Ti and 25% Ga", "family": "dipole layers between amorphous silica and largely crystalline hafnia", "design": {"dopant": "Ga", "codopant": "Ti", "share": 75}, "added_cations_1e14_per_cm2": {"Ga": 1.81, "Ti": 5.44}, "method": "Learned potentials made this structure. NEP89 quenched the two films, and PET-MAD relaxed them, and then, with every mass set to 25 u, melted the middle of the stack at 5000 K, held it at 3200 K for 4.5 ps, cooled it to 1400 K in 9 ps and then to 100 K, and relaxed it. r²SCAN at 500 eV (PAW, Γ point, dipole correction) then relaxed it for up to 12 steps, towards 0.12 eV/Å. Atoms tagged 0 stayed where the potentials put them, and those tagged 2 moved as one body. The undoped stacks' and crystalline oxides' values were calculated beforehand in the DFT code, with the same PAW files. A threshold shift is the vacuum step of a blank, which is the same stack with a layer of HfO₂, less this stack's.", "check_against_measurements": "This method missed its check: for six elements, differences between mean shifts were 0.32 V off, where 0.25 was allowed and predicting no change gives 0.44. That supports a large change's direction, and not its size. The other quantities are unchecked. No measured shift was compared for Ga. Measured with Ti alone, in other stacks: about +0.25 V for 1 nm of its oxide (Maeng et al., Applied Physics Letters 96, 082905, 2010).", "limits": "There is no silicon channel, gate metal or fixed charge, and the layer was put at the interface by hand. The potentials have no explicit long-range electrostatics. PET-MAD's energies favour large dipoles more than r²SCAN's do, so it probably exaggerates differences between layers. The slab's free faces can set its gap. The melt's height is fixed by an assumed volume for each oxide, which the added thickness mostly repeats.", "note": "This is one small glass. Its step scatters from glass to glass by 0.6 to 1.2 V, depending on the layer, so only the mean of many is a prediction. A state's shares are as the DFT code divides it among the atoms, and another division would give other shares.", "zero_of_the_shifts": "The blank only adds HfO₂ to HfO₂, which should shift nothing, yet its vacuum step lies 0.26 ± 0.05 V from that of the stack with no layer, for an unknown cause. So the zero of these shifts is unsure by about that much, and those from the blank were mostly more negative than the measured ones.", "threshold_shift_of_all_cells_V": {"mean": 0.003, "standard_error": 0.065, "cells": 126, "mean_from_the_stack_with_no_layer": 0.259}, "r2SCAN": {"vacuum_step_hafnia_less_silica_eV": -1.463, "slab_gap_eV": 3.474, "highest_filled_state_shares": {"O": 0.95, "Si": 0.0, "Hf": 0.04, "Ti": 0.01, "Ga": 0.0}, "lowest_empty_state_shares": {"O": 0.24, "Si": 0.01, "Hf": 0.02, "Ti": 0.73, "Ga": 0.0}, "threshold_shift_V": 0.547, "largest_force_left_eV_per_angstrom": 0.131, "dopants": {"Ga": {"effective_coordination_number": 4.33, "oxygen_bond_angstrom": 1.869, "share_of_its_oxygens_on_Si": 0.22, "share_of_its_oxygens_on_Hf": 0.67}, "Ti": {"effective_coordination_number": 3.92, "oxygen_bond_angstrom": 1.831, "share_of_its_oxygens_on_Si": 0.37, "share_of_its_oxygens_on_Hf": 0.42}}, "Si_O_Si_bridges": 43, "oxygens_on_one_Si": 11, "O_O_bonds": 0}, "structure_from_the_learned_potentials": {"cell_angstrom": [10.5, 10.5, 29.0], "elements": "O O O O O O O O O O Si O O Si O Si O Si Si Si O O Si O Si Si O O O O O O O O O Si Si Si Si O O O O Si Si Si Si O O O O O O Si O Si Si Si O Si Si O O O Si O O O O O O O O O Hf O O Hf O O O O Hf Hf O Hf Hf O O O O O O O Hf Hf Hf O O O Hf O O O O Hf O O O O O Hf Hf O O O O Hf O O O Hf Hf O O Hf Hf O O O Hf O Hf O O Hf Hf O Hf O Hf O O O O Ti Ti O Ga O O Ga O O O O O O O Ti O Ti O Ti O Ti O", "tags": "11111101011001100110110011000111111010000000110010101101010001010100000021221212222211112112111112211221111222121222221121212211222221111121221111111111111111111111111", "positions_angstrom": [[3.784, 2.923, 14.262], [3.252, 6.024, 13.095], [9.338, 9.846, 10.733], [1.259, 0.506, 10.052], [9.675, 5.444, 11.39], [1.626, 2.625, 13.424], [4.453, 9.65, 6.786], [7.051, 3.653, 14.483], [8.537, 1.467, 6.338], [8.41, 7.342, 10.223], [4.404, 5.536, 12.056], [7.376, 3.233, 5.025], [0.946, 4.693, 7.026], [3.646, 8.28, 17.062], [5.744, 0.287, 10.698], [6.876, 3.673, 8.948], [5.668, 2.308, 6.55], [5.211, 0.361, 12.247], [1.366, 2.138, 10.328], [7.638, 4.477, 6.066], [7.547, 4.734, 9.984], [6.99, 2.119, 9.398], [7.037, 1.801, 5.81], [3.736, 7.984, 8.845], [0.075, 2.127, 12.899], [10.375, 10.277, 9.56], [4.227, 7.091, 6.438], [0.634, 2.072, 6.618], [2.06, 8.692, 6.92], [7.453, 8.678, 12.25], [4.516, 3.919, 12.196], [4.155, 5.932, 10.504], [8.508, 9.149, 15.196], [0.06, 2.365, 11.291], [0.313, 5.914, 13.939], [10.15, 5.696, 7.05], [9.669, 6.249, 12.841], [1.544, 3.213, 7.356], [5.978, 0.838, 9.197], [6.539, 0.26, 5.433], [0.088, 8.867, 8.752], [5.784, 6.479, 8.415], [7.687, 3.846, 7.564], [4.573, 2.698, 7.676], [5.95, 8.123, 12.056], [4.83, 7.064, 9.572], [0.469, 8.68, 7.17], [9.09, 5.178, 5.925], [5.704, 8.048, 10.471], [5.279, 3.87, 8.59], [5.026, 9.293, 12.701], [10.352, 9.984, 6.394], [2.592, 2.802, 11.118], [8.779, 8.457, 11.351], [9.738, 0.863, 8.525], [3.312, 2.693, 12.59], [5.798, 6.813, 6.808], [8.819, 5.779, 10.02], [4.536, 1.378, 8.631], [9.944, 0.983, 6.924], [3.575, 8.362, 7.256], [5.296, 5.343, 15.16], [6.461, 5.6, 5.979], [4.881, 1.738, 18.646], [6.073, 9.755, 6.649], [10.488, 0.253, 16.091], [9.519, 5.755, 8.543], [6.605, 8.215, 6.497], [3.15, 3.108, 7.015], [6.627, 10.364, 8.065], [1.504, 2.949, 8.943], [10.481, 7.232, 6.653], [4.67, 1.334, 22.158], [9.958, 5.27, 20.353], [1.168, 8.055, 23.548], [1.165, 9.309, 21.964], [6.897, 6.941, 16.547], [6.416, 5.47, 22.447], [8.26, 2.14, 16.663], [1.17, 6.583, 22.16], [6.416, 4.096, 23.918], [8.164, 9.311, 21.965], [9.917, 5.472, 22.448], [4.669, 2.803, 23.549], [4.902, 4.828, 18.301], [1.199, 4.003, 19.856], [10.018, 1.52, 17.579], [10.054, 6.977, 16.474], [8.167, 6.586, 22.157], [2.642, 2.224, 16.732], [10.004, 2.923, 19.21], [1.171, 4.057, 21.968], [6.322, 10.479, 20.274], [6.416, 7.914, 19.891], [1.958, 3.379, 15.369], [1.249, 9.463, 19.912], [3.001, 1.179, 18.324], [2.919, 1.656, 23.975], [2.917, 4.096, 23.926], [1.09, 5.271, 18.29], [8.293, 3.987, 19.898], [9.913, 1.657, 23.975], [2.919, 6.907, 23.975], [2.808, 2.826, 19.594], [8.628, 8.174, 18.343], [6.7, 1.295, 17.733], [3.804, 1.132, 12.406], [6.417, 9.347, 23.923], [8.168, 1.339, 22.149], [4.668, 6.585, 22.156], [2.387, 5.388, 15.584], [9.915, 0.221, 22.448], [4.889, 3.541, 19.725], [6.416, 6.904, 23.974], [9.917, 6.907, 23.974], [4.674, 9.31, 21.963], [4.665, 4.058, 21.966], [2.917, 0.221, 22.448], [2.952, 8.116, 20.04], [6.887, 2.765, 19.285], [1.166, 1.334, 22.164], [4.708, 9.097, 19.776], [4.669, 8.055, 23.547], [9.894, 10.128, 20.436], [2.918, 9.348, 23.916], [8.167, 2.805, 23.544], [6.22, 6.304, 18.584], [6.398, 5.086, 20.355], [8.168, 4.063, 21.962], [6.422, 1.654, 23.972], [8.167, 8.055, 23.549], [9.916, 4.098, 23.919], [6.42, 0.218, 22.447], [2.774, 5.358, 20.296], [1.07, 0.473, 18.537], [9.862, 6.429, 18.365], [8.031, 9.485, 19.812], [1.009, 8.495, 14.745], [1.167, 2.806, 23.552], [8.496, 0.518, 18.524], [2.918, 5.468, 22.452], [9.912, 9.348, 23.92], [5.708, 1.706, 16.031], [8.105, 5.43, 18.521], [9.867, 7.834, 12.395], [7.267, 5.525, 15.012], [3.884, 6.246, 14.802], [6.56, 9.732, 17.458], [8.894, 3.258, 15.307], [2.221, 7.527, 17.298], [10.384, 0.566, 13.325], [2.25, 6.691, 19.06], [4.662, 7.588, 18.15], [8.555, 4.926, 16.017], [8.213, 6.13, 13.572], [3.686, 9.774, 17.762], [5.622, 6.592, 12.592], [9.534, 3.074, 13.627], [6.183, 1.208, 13.24], [7.73, 8.56, 16.701], [0.159, 3.035, 16.188], [10.185, 9.807, 14.663], [3.047, 0.081, 20.284], [0.957, 6.862, 15.428], [0.531, 7.668, 19.406], [5.666, 2.482, 14.467], [4.037, 7.969, 15.53]]}, "structure_after_r2SCAN": {"cell_angstrom": [10.5, 10.5, 29.0], "elements": "O O O O O O O O O O Si O O Si O Si O Si Si Si O O Si O Si Si O O O O O O O O O Si Si Si Si O O O O Si Si Si Si O O O O O O Si O Si Si Si O Si Si O O O Si O O O O O O O O O Hf O O Hf O O O O Hf Hf O Hf Hf O O O O O O O Hf Hf Hf O O O Hf O O O O Hf O O O O O Hf Hf O O O O Hf O O O Hf Hf O O Hf Hf O O O Hf O Hf O O Hf Hf O Hf O Hf O O O O Ti Ti O Ga O O Ga O O O O O O O Ti O Ti O Ti O Ti O", "tags": "11111101011001100110110011000111111010000000110010101101010001010100000021221212222211112112111112211221111222121222221121212211222221111121221111111111111111111111111", "positions_angstrom": [[4.4, 2.693, 14.39], [3.272, 6.346, 13.206], [9.412, 9.832, 10.768], [1.32, 0.479, 9.984], [9.735, 5.324, 11.214], [2.103, 2.736, 13.486], [4.453, 9.65, 6.786], [7.412, 3.475, 14.645], [8.537, 1.467, 6.338], [8.424, 7.332, 10.221], [4.267, 5.682, 12.121], [7.376, 3.233, 5.025], [0.946, 4.693, 7.026], [4.781, 8.183, 17.132], [5.823, 0.204, 10.667], [6.876, 3.673, 8.948], [5.668, 2.308, 6.55], [5.437, 0.301, 12.249], [1.574, 2.085, 10.301], [7.638, 4.477, 6.066], [7.497, 4.761, 9.975], [6.982, 2.125, 9.412], [7.037, 1.801, 5.81], [3.736, 7.984, 8.845], [0.592, 2.055, 12.971], [10.404, 10.282, 9.553], [4.227, 7.091, 6.438], [0.634, 2.072, 6.618], [2.06, 8.692, 6.92], [7.571, 8.583, 12.302], [4.382, 4.095, 12.344], [4.106, 5.998, 10.552], [9.471, 8.998, 15.132], [0.411, 2.391, 11.399], [0.563, 5.639, 13.527], [10.15, 5.696, 7.05], [9.815, 6.112, 12.635], [1.544, 3.213, 7.356], [5.978, 0.838, 9.197], [6.539, 0.26, 5.433], [0.088, 8.867, 8.752], [5.784, 6.479, 8.415], [7.687, 3.846, 7.564], [4.573, 2.698, 7.676], [6.054, 8.093, 12.09], [4.838, 7.074, 9.577], [0.469, 8.68, 7.17], [9.09, 5.178, 5.925], [5.77, 7.963, 10.52], [5.279, 3.87, 8.59], [5.148, 9.259, 12.725], [10.352, 9.984, 6.394], [2.915, 2.587, 11.023], [8.876, 8.417, 11.348], [9.738, 0.863, 8.525], [3.556, 2.65, 12.568], [5.798, 6.813, 6.808], [8.789, 5.769, 9.969], [4.536, 1.378, 8.631], [9.944, 0.983, 6.924], [3.575, 8.362, 7.256], [5.823, 5.425, 15.22], [6.461, 5.6, 5.979], [5.926, 1.647, 18.636], [6.073, 9.755, 6.649], [11.551, 0.069, 16.033], [9.519, 5.755, 8.543], [6.605, 8.215, 6.497], [3.15, 3.108, 7.015], [6.627, 10.364, 8.065], [1.504, 2.949, 8.943], [10.481, 7.232, 6.653], [5.802, 1.107, 22.128], [11.096, 5.03, 20.326], [2.3, 7.828, 23.517], [2.297, 9.082, 21.934], [7.816, 6.758, 16.51], [7.548, 5.243, 22.417], [9.185, 1.952, 16.768], [2.302, 6.356, 22.13], [7.548, 3.869, 23.887], [9.296, 9.084, 21.934], [11.049, 5.245, 22.417], [5.801, 2.576, 23.519], [6.063, 4.653, 18.268], [2.3, 3.792, 19.819], [11.085, 1.293, 17.567], [11.209, 6.598, 16.231], [9.299, 6.359, 22.127], [3.379, 2.278, 17.06], [11.118, 2.7, 19.171], [2.302, 3.83, 21.937], [7.454, 10.272, 20.198], [7.579, 7.695, 19.906], [2.823, 3.33, 15.545], [2.352, 9.196, 19.873], [4.041, 1.035, 18.444], [4.051, 1.429, 23.945], [4.049, 3.87, 23.896], [2.231, 5.022, 18.225], [9.421, 3.796, 19.851], [11.044, 1.43, 23.944], [4.051, 6.68, 23.945], [3.922, 2.596, 19.774], [9.722, 7.929, 18.193], [7.707, 1.048, 17.812], [4.081, 1.109, 12.494], [7.549, 9.12, 23.893], [9.3, 1.112, 22.119], [5.799, 6.358, 22.126], [3.062, 5.358, 15.421], [11.047, -0.006, 22.418], [5.998, 3.393, 19.731], [7.548, 6.678, 23.944], [11.049, 6.68, 23.943], [5.805, 9.083, 21.932], [5.796, 3.831, 21.936], [4.049, -0.006, 22.417], [4.08, 7.89, 20.067], [7.984, 2.542, 19.358], [2.298, 1.107, 22.134], [5.833, 8.873, 19.787], [5.801, 7.828, 23.517], [11.008, 9.86, 20.404], [4.05, 9.121, 23.886], [9.299, 2.578, 23.513], [7.381, 6.122, 18.557], [7.553, 4.904, 20.323], [9.299, 3.836, 21.931], [7.554, 1.427, 23.942], [9.298, 7.828, 23.518], [11.048, 3.872, 23.889], [7.552, -0.009, 22.417], [3.915, 5.136, 20.256], [2.138, 0.212, 18.511], [11.034, 6.217, 18.137], [9.159, 9.225, 19.751], [1.777, 8.286, 14.384], [2.299, 2.58, 23.522], [9.598, 0.271, 18.493], [4.05, 5.242, 22.422], [11.044, 9.121, 23.89], [6.573, 1.27, 16.109], [9.276, 5.212, 18.432], [10.014, 7.71, 12.271], [7.797, 5.281, 15.023], [4.578, 6.465, 14.757], [7.629, 9.491, 17.499], [9.692, 3.097, 15.447], [3.428, 7.362, 17.387], [11.19, 0.462, 13.264], [3.396, 6.472, 19.037], [5.842, 7.453, 18.153], [9.263, 4.791, 15.846], [8.422, 5.965, 13.458], [4.832, 9.658, 17.852], [5.6, 6.608, 12.726], [9.897, 2.749, 13.724], [6.555, 1.038, 13.158], [8.712, 8.347, 16.634], [0.969, 2.897, 16.145], [11.104, 9.685, 14.591], [4.134, -0.132, 20.278], [1.633, 6.525, 14.693], [1.626, 7.424, 19.313], [6.23, 2.124, 14.611], [5.063, 8.065, 15.543]]}, "run_times": ["melt and quench of 2 cells with the learned potential PET-MAD, 64 runs (167 atoms): 2,525 to 5,817 s each on 4 vCPUs (AMD EPYC, Intel Xeon).", "r²SCAN relaxation, 128 runs (167 atoms): 104 to 1,191 s each on 16 vCPUs (AMD EPYC, Intel Xeon).", "HSE06 single point, 4 runs (167 atoms): 773 to 1,158 s each on 16 vCPUs (Intel Xeon)."]}